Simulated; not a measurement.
{"formula": "ZnCr2O4", "space_group": "Fd-3m", "property": "relaxed structure and ground state", "method": {"name": "PBE+U (U = 2.8 eV on Cr)", "program": "dft", "in_general": "The crystal is relaxed with density functional theory in a plane-wave PAW code, using PBE+U, with spin. That is PBE, a GGA functional, with Dudarev's U of 2.4 eV on V, 2.8 eV on Cr, 3.9 eV on Mn, 3.5 eV on Fe, 3.32 eV on Co, 6.2 eV on Ni, 4.38 eV on Mo and 6.2 eV on W. DFT starts from a learned potential's guess (PET-MAD or PET-OMat) where that lies near the starting structure, and from the starting structure too where the guess goes far. A few collinear magnetic orders are tried wherever a moment survives, and the relaxation keeps the starting symmetry unless such an order, or an order of the orbitals, lowers it. All this is at 0 K, for perfectly ordered crystals, without zero-point energy, spin–orbit coupling or long-range dispersion forces. Each U acts on the metal's d orbitals, made orthogonal to its neighbours' orbitals. The values are those that Wang et al. use (2021, Sci. Rep. 11, 15496), but we refitted V's, Cr's and Fe's to measured enthalpies, since theirs act on other orbitals and are too strong on these. With a U the d electrons can settle in several states, so the DFT code searches for the lowest within the cell. Where its orbitals have less symmetry than the crystal, the atoms are free to follow.", "caveats": ["The reference energies of O₂, F₂, Cl₂ and each metal with a U, and most values of U, were fitted to measured formation enthalpies, which may have included this crystal's."]}, "structure": {"origin_choice": 2, "cell": {"a": 8.427}, "sites": [["Zn", "8a", 0.125, 0.125, 0.125], ["Cr", "16d", 0.5, 0.5, 0.5], ["O", "32e", 0.2615, 0.2615, 0.2615]], "relaxed_in": "PBE+U (U = 2.8 eV on Cr)", "starting_structure": "a measured one from the Crystallography Open Database", "before_relaxation": {"space_group": "Fd-3m", "origin_choice": 2, "cell": {"a": 8.329}, "sites": [["Zn", "8a", 0.125, 0.125, 0.125], ["Cr", "16d", 0.5, 0.5, 0.5], ["O", "32e", 0.2666, 0.2666, 0.2666]]}}, "values": {"volume_Å3_per_atom": 10.68, "density_g_per_cm3": 5.18, "formation_energy_eV_per_atom": -2.227, "band_gap_eV": 2.8, "least_direct_gap_eV": 2.8, "magnetic_order": "antiferromagnetic", "net_spin_moment_μB_per_formula_unit": 0.0, "largest_atomic_spin_moment_μB": 2.46}, "measured": ["Measured at 298 K: a = 8.329 Å (Levy, American Mineralogist, 2005; COD 9003703). The relaxed volume is 3.6% larger. In the measured cell, the relaxed fractional coordinates put every atom within 0.08 Å of its measured place."], "notes_on_the_results": {"notes": ["Relaxed ZnCr₂O₄: space group Fd-3m, 14 atoms in the primitive cell, 10.68 Å³ per atom, 5.18 g/cm³", "Neighbours: Zn has 4 O at 1.99 Å [ZnO₄ tetrahedron]. Cr has 6 O at 2.01 Å [CrO₆ octahedron, angles 84 to 96°]. O has 1 Zn at 1.99 Å and 3 Cr at 2.01 Å. The shortest Cr–Cr distance is 2.98 Å, Zn–Cr 3.49 Å and Zn–Zn 3.65 Å.", "Formation energy: −2.227 eV per atom, from hcp Zn (space group P6_3/mmc), Cr's fitted energy and O₂'s fitted energy.", "Magnetism: antiferromagnetic, with no net moment. Spins are opposed in 2/3 of the Cr–Cr pairs at 2.98 Å. The spins form (210) layers 0.9 Å apart, two up and two down. The moments within atomic spheres, whose radii are about 0.4 of each atom's shortest bond and so grow with it, are Cr ±2.46 μB.", "This is the lowest state found from six collinear starts. On the structure relaxed from parallel spins, rougher runs with fewer k-points give the states these energies in meV per Cr, by the share of Cr–Cr pairs that are opposed: this order (2/3 at 2.98 Å and 1/3 at 5.17 Å), −15.3; 2/3 at 2.98 Å and 2/3 at 5.17 Å, −13.1; half at 2.98 Å and half at 5.17 Å, −9.9; 1/3 at 2.98 Å and 2/3 at 5.17 Å, −8.2; parallel, 0. With each relaxed and with the full k-points, this state lies 17.4 meV per Cr below parallel spins. In the rougher runs, another order has nearly this one's energy, and a gap in PBE+U that is about 0.3 eV narrower. The list leaves out the state without moments, which lies at +2652.", "Occupations of the d shells' natural orbitals, out of 1 for each spin, with U = 2.8 eV on Cr: Cr, majority 0.99 × 2, 0.98, 0.33, 0.32 and minority 0.24 × 2, 0.08 × 3.", "Band gap (PBE+U): 2.80 eV, direct. That is in the zone of the magnetic cell, which is twice as large as the crystal's primitive cell and folds its bands."]}, "run_times": {"this_calculation": ["PBE+U single point, 9 runs: from 3 s (14 atoms, 4×4×4 k-mesh, light settings) to 14 s (14 atoms, 432 k-points, spin-polarised) on 4 vCPUs (Intel Xeon), summing to 82 s.", "PBE+U single point (28 atoms, 216 k-points, spin-polarised): 54 s on 16 vCPUs (Intel Xeon).", "PBE+U relaxation, 2 runs (14 atoms, 4×4×4 k-mesh, spin-polarised): 19 s (6 steps) and 36 s (5 steps) on 4 vCPUs (Intel Xeon).", "PBE+U relaxation, 2 runs (28 atoms, 36 k-points, spin-polarised): 37 s (4 steps) and 96 s (5 steps) on 16 vCPUs (Intel Xeon).", "PBE+U single point with band energies, 3 runs (28 atoms, 216 k-points, spin-polarised): from 60 s (bands at 19 k-points) to 73 s (bands at 65 k-points) on 16 vCPUs (Intel Xeon), summing to 3.4 min.", "Together these used 1.9 vCPU-hours."]}}